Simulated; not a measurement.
{"formula": "MgTiNiRh", "space_group": "F-43m", "property": "magnetic ground state among collinear orders", "method": {"name": "r²SCAN", "program": "dft", "known_error": "On metals of V to Ni other than oxides and halides in our tests, it told rightly whether a magnet has a net moment or is an antiferromagnet in 82 of 96, made strong magnets' net moments 14% too large on average, and gave moments to 13 of 22 that have no magnetic order. Its competing phases and elements may have used any of our builds. Put on one zero, their energies agreed within 0.13 meV per atom in nine of ten, but about one magnetic run in fifty ended in another state."}, "notes": ["The moments are spins alone, and a site's is that within a sphere whose radius is about 0.4 of its atom's shortest bond.", "Moments that are too large can reverse the polarisation's sign, as they do in iron.", "In our tests r²SCAN made most magnetic metals' net moments too large, a few by over half. A weak moment can be several times too large, and even a large one may not be real."], "caution": "Some of these results are doubtful; see the notes after them.", "structure": {"cell": {"a": 6.073}, "sites": [["Mg", "4a", 0, 0, 0], ["Ti", "4b", 0.5, 0.5, 0.5], ["Ni", "4c", 0.25, 0.25, 0.25], ["Rh", "4d", 0.75, 0.75, 0.75]], "relaxed_in": "r²SCAN", "starting_structure": "a calculated one from the Alexandria database"}, "values": {"magnetic_order": "ferromagnetic", "kind_of_order_is_decided_in_this_method": true, "net_moment_μB_per_formula_unit": 0.39, "magnetisation_T": 0.081, "site_moments_μB": {"Ti": 0.05, "Ni": 0.29, "Rh": 0.08}, "spin_polarisation_at_fermi_level_percent": -14, "list_of_orders": [{"order": "parallel spins", "energy_meV_per_magnetic_atom": 0}, {"order": "spins opposed in 1/4 of the Ni–Ni pairs at 4.30 Å", "energy_meV_per_magnetic_atom": 10.1}, {"order": "spins opposed in 2/3 of the Ni–Ni pairs at 4.30 Å", "energy_meV_per_magnetic_atom": 12.8}, {"order": "no moments", "energy_meV_per_magnetic_atom": 16.3}]}, "ground_state": {"method": "r²SCAN", "program": "dft", "energy_above_hull_meV_per_atom": 76}, "notes_on_the_results": {"notes": ["By their coarse meshes of k-points, the list's energies can be several meV off.", "The polarisation is averaged over about 0.1 eV, and is negative since it favours the minority spin.", "In a separate calculation of its elastic constants at 0 K, a strain lowered the structure's energy, so it came out mechanically unstable. These values are for it undistorted.", "DFT often gives a metal weak moments that the real one lacks, so this one's may not be real.", "This is the lowest state found from five collinear starts. The list's distances and energies, per Ni, are from rougher runs with fewer k-points, on the structure relaxed from parallel spins. An order that turns over less often, as with two layers up and two down, or unevenly, as with one spin in four, lies closer to parallel spins, at +10.1 meV per Ni in the rougher runs, but isn't counted as the best other state."]}}